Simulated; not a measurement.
{"formula": "CuU3O10", "space_group": "P-1", "property": "effective masses", "method": {"name": "r²SCAN without spin–orbit coupling or phonons, as the bare bands' conductivity masses, averaged over each edge's carriers at 300 K", "program": "The DFT code and BoltzTraP2 26.3.1"}, "notes": ["A carrier's mass is the harmonic mean over directions.", "The distance to the next band is the least at one k-point, among the states within 0.1 eV of the edge.", "The moments are held in their order, which a real crystal may have lost at 300 K. Another order, even of nearly the same energy, can halve or double a heavy mass.", "Values are capped at 50 mₑ. A heavier mass is only rough, and the interpolation's noise can make it far too light.", "In reality an actinide's 5f bands are much changed by spin–orbit coupling and by correlation, which are left out, so the figures for any edge that is made of them are only a rough guide.", "The remaining notes are on the crystal's structure and ground state.", "With spin–orbit coupling a gap in r²SCAN is usually too narrow, so it needn't be nearer the real one than the gap without.", "r²SCAN can choose the wrong magnetic order, or give one to a crystal that really has none."], "caution": "Some of these results are doubtful; see the notes after them.", "structure": {"cell": {"a": 5.608, "b": 5.62, "c": 7.59, "alpha": 71.04, "beta": 69.92, "gamma": 70.61}, "sites": [["Cu", "1a", 0, 0, 0], ["U", "1b", 0, 0, 0.5], ["U", "2i", 0.4547, 0.5445, 0.7701], ["O", "2i", 0.0821, 0.9274, 0.7492], ["O", "2i", 0.2392, 0.3296, 0.8619], ["O", "2i", 0.2909, 0.6869, 0.4689], ["O", "2i", 0.3141, 0.2346, 0.3521], ["O", "2i", 0.3061, 0.7019, 0.0363]], "relaxed_in": "r²SCAN", "starting_structure": "a calculated one from the Materials Project"}, "values": {"electron_mass_mₑ": 9.5, "electron_masses_by_direction_mₑ": {"along c": 3.2, "at 17° from [1−10]": "over 50", "at 28° from a": "over 50"}, "electron_density_of_states_mass_mₑ": 14, "effective_density_of_conduction_states_at_300_K_per_cm3": 1.3e+21, "distance_to_the_next_conduction_band_of_its_spin_eV": 0.01, "hole_mass_mₑ": 6.0, "hole_masses_by_direction_mₑ": {"at 8° from a": 2.7, "at 11° from the normal to the ac plane": 9.0, "at 6° from the normal to the ab plane": "over 50"}, "hole_density_of_states_mass_mₑ": 5.8, "effective_density_of_valence_states_at_300_K_per_cm3": 3.5e+20, "distance_to_the_next_valence_band_of_its_spin_eV": 0.21}, "ground_state": {"method": "r²SCAN", "program": "dft", "energy_above_hull_meV_per_atom": 0, "magnetic_order": "antiferromagnetic"}, "notes_on_the_results": {"notes": ["Electrons: 3.21 mₑ along c, 360 at 17° from [1−10] and 690 at 28° from a, with a harmonic mean of 9.51. Their density-of-states mass, with all bands and valleys, is 13.8 mₑ. At the edge's own wavevector, the next band of its spin lies 0.09 eV higher. Among the states within 0.1 eV of the edge, that vertical distance falls to about 0.01 eV.", "Holes: 2.67 mₑ at 8° from a, 9.02 at 11° from the normal to the ac plane and 79 at 6° from the normal to the ab plane, with a harmonic mean of 6.02. Their density-of-states mass, with all bands and valleys, is 5.77 mₑ. At the edge's own wavevector, the next band of its spin lies 0.49 eV lower. Among the states within 0.1 eV of the edge, that vertical distance falls to about 0.21 eV.", "The gap of these bands, 1.23 eV, is well under HSE06's, 3.23, but HSE06 can overstate the gaps of such compounds, so either may be the nearer.", "The magnetic cell is twice as large as the crystal's primitive cell. That folds the bands, so the next band can be the same one, brought from another wavevector.", "The remaining notes are on the crystal's structure and ground state.", "Without a U, the gap in r²SCAN of a compound with moments on an open d shell can be several times too narrow."], "on_the_method": {"known_error": "We have no test on magnets or on bands as narrow as its electrons' and holes', whose masses depend strongly on the functional, and whose real carriers often hop as small polarons."}}, "run_times": {"this_property": ["r²SCAN single point with band energies, 7 runs (28 atoms, 112 k-points, spin-polarised): from 2.2 min (bands at 71 k-points) to 4.7 min (bands at 160 k-points) on 16 vCPUs, summing to 25 min.", "BoltzTraP2, band interpolation and Boltzmann transport (28 atoms, 26 bands, 359 irreducible k-points): 11 s on 4 vCPUs (AMD EPYC).", "Together these used 6.7 vCPU-hours."]}}